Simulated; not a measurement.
{"material": "amorphous SiO₂/largely crystalline HfO₂ with an oxide layer of In, at 3.6×10¹⁴ cations/cm²", "family": "thinner and thicker dipole layers between amorphous silica and largely crystalline hafnia", "design": {"dopant": "In", "codopant": null, "share": 50, "cations": 4}, "added_cations_1e14_per_cm2": {"In": 3.63}, "method": "Learned potentials made this structure. NEP89 quenched the two films, and PET-MAD relaxed them, and then, with every mass set to 25 u, melted the middle of the stack at 5000 K, held it at 3200 K for 4.5 ps, cooled it to 1400 K in 9 ps and then to 100 K, and relaxed it. r²SCAN at 500 eV (PAW, Γ point, dipole correction) then relaxed it for up to 12 steps, towards 0.12 eV/Å. Atoms tagged 0 stayed where the potentials put them, and those tagged 2 moved as one body. The undoped stacks' and crystalline oxides' values were calculated beforehand in the DFT code, with the same PAW files. A threshold shift is the vacuum step of a blank, which is the same stack with a layer of HfO₂, less this stack's. The blank's layer has as many cations as this one. What HSE06 adds to the blank is taken from a blank with eight. No cell was tested for whether bonds still join the silica to the hafnia.", "check_against_measurements": "At this dose the method failed its check. With La, Al and Y, mean shifts from the blank were 0.165 V off, where predicting no shift gives 0.166, though the three came out in the measured order. From the stack with no layer, which wasn't the check's zero, they were 0.05 V off. The measured values were interpolated or scaled from other doses, and the other elements and quantities are unchecked at this one. No measured shift was compared for In.", "limits": "There is no silicon channel, gate metal or fixed charge, and the layer was put at the interface by hand. The potentials have no explicit long-range electrostatics. PET-MAD's energies favour large dipoles more than r²SCAN's do, so it probably exaggerates differences between layers. The slab's free faces can set its gap. The melt's height is fixed by an assumed volume for each oxide, which the added thickness mostly repeats.", "note": "This is one small glass. Its step scatters from glass to glass by 0.6 to 1.2 V, depending on the layer, so only the mean of many is a prediction. A state's shares are as the DFT code divides it among the atoms, and another division would give other shares.", "zero_of_the_shifts": "The blank only adds HfO₂ to HfO₂, which should shift nothing, yet its vacuum step lies 0.21 ± 0.05 V from that of the stack with no layer, for an unknown cause. So the zero of these shifts is unsure by about that much, and those from the blank were mostly more negative than the measured ones. This layer's mean shift is negative from the blank and positive from the stack with no layer, so the calculation doesn't show which way it moves a threshold.", "threshold_shift_of_all_cells_V": {"mean": -0.152, "standard_error": 0.062, "cells": 127, "mean_from_the_stack_with_no_layer": 0.06}, "r2SCAN": {"vacuum_step_hafnia_less_silica_eV": -2.161, "slab_gap_eV": 3.281, "highest_filled_state_shares": {"O": 0.95, "Si": 0.02, "Hf": 0.02, "In": 0.01}, "lowest_empty_state_shares": {"O": 0.51, "Si": 0.0, "Hf": 0.14, "In": 0.35}, "threshold_shift_V": 0.89, "largest_force_left_eV_per_angstrom": 0.089, "dopants": {"In": {"effective_coordination_number": 4.48, "oxygen_bond_angstrom": 2.11, "share_of_its_oxygens_on_Si": 0.5, "share_of_its_oxygens_on_Hf": 0.67}}, "Si_O_Si_bridges": 42, "oxygens_on_one_Si": 12, "O_O_bonds": 0}, "structure_from_the_learned_potentials": {"cell_angstrom": [10.5, 10.5, 28.0], "elements": "O Si O O O Si Si Si Si O O Si O O O O Si O O O O O O Si O Si O O O O O Si O O O O Si O O Si O O Si O Si Si O O O Si Si Si Si O Si Si O Si O O O Si Si O O O O O O O O O O Hf O O O Hf Hf Hf O O O Hf O O O O Hf Hf Hf Hf O Hf Hf O O O O O Hf Hf O O O Hf Hf Hf O O O O O O O Hf O O O O O O O Hf O O Hf Hf Hf O O Hf O O O O Hf O O O O O O Hf In In O O In O O In O O", "tags": "1001110111111100000110001101011101111010101110000101000111010000011100012222111221212111111121221122212122212222111211122112121221112211221122121111111111", "positions_angstrom": [[5.636, 1.724, 11.174], [4.524, 10.298, 5.927], [1.972, 4.996, 6.473], [3.777, 0.127, 10.076], [4.113, 4.684, 11.144], [1.323, 1.914, 11.173], [3.104, 3.962, 7.043], [10.215, 4.475, 15.164], [5.848, 8.466, 10.902], [1.05, 8.623, 10.181], [0.637, 5.346, 14.174], [0.8, 9.478, 11.538], [2.368, 2.754, 10.264], [7.489, 3.39, 10.679], [4.598, 0.019, 7.565], [3.506, 0.895, 5.264], [0.924, 6.164, 6.938], [7.426, 4.479, 6.32], [9.435, 8.549, 8.637], [6.851, 9.412, 16.994], [7.416, 8.188, 11.223], [1.912, 10.171, 6.868], [0.801, 6.593, 8.507], [9.848, 1.529, 6.271], [1.019, 8.405, 12.766], [8.167, 6.748, 11.268], [3.828, 8.836, 5.703], [8.069, 1.412, 12.164], [4.62, 3.964, 6.376], [3.755, 1.029, 12.762], [4.929, 7.168, 11.185], [0.004, 7.629, 9.439], [3.237, 8.404, 8.221], [6.552, 3.354, 13.179], [8.385, 6.059, 12.676], [3.02, 6.5, 12.852], [4.587, 0.534, 11.474], [7.57, 10.186, 7.52], [0.532, 4.229, 16.671], [2.565, 8.672, 6.747], [9.783, 9.986, 11.793], [9.697, 3.078, 6.678], [6.873, 2.504, 11.883], [5.392, 9.673, 11.881], [4.402, 5.966, 12.111], [2.15, 1.126, 6.147], [9.974, 0.565, 7.584], [9.91, 5.659, 6.554], [6.497, 2.114, 6.907], [2.843, 4.341, 10.113], [7.138, 0.727, 6.337], [9.121, 0.819, 11.118], [8.919, 4.444, 7.026], [8.658, 4.427, 8.644], [4.135, 9.626, 8.85], [7.324, 4.472, 9.534], [5.502, 8.879, 9.383], [0.903, 2.081, 14.078], [6.092, 4.233, 8.522], [1.663, 0.326, 11.401], [2.488, 2.455, 7.042], [8.942, 10.105, 8.402], [6.124, 3.7, 6.979], [1.508, 7.546, 6.264], [8.492, 1.073, 5.492], [7.262, 5.926, 10.208], [8.45, 0.285, 9.766], [9.745, 6.88, 10.703], [3.309, 4.565, 8.508], [6.03, 0.002, 5.391], [0.724, 1.404, 5.414], [1.619, 5.242, 10.645], [3.604, 2.683, 20.918], [5.354, 3.799, 21.2], [0.108, 5.21, 20.718], [5.348, 5.17, 22.669], [2.225, 6.308, 18.249], [5.791, 2.627, 17.108], [7.045, 5.205, 18.489], [7.107, 1.216, 22.309], [7.105, 10.46, 20.727], [8.918, 4.445, 18.95], [1.853, 10.42, 22.681], [2.082, 2.664, 17.08], [7.102, 7.934, 20.91], [5.319, 9.259, 19.128], [1.797, 9.216, 19.086], [5.129, 1.207, 18.51], [1.723, 8.014, 17.4], [3.517, 10.496, 18.525], [0.236, 5.222, 18.505], [3.742, 5.044, 18.639], [3.593, 5.21, 20.718], [3.896, 0.839, 14.742], [8.858, 3.798, 21.202], [8.851, 5.173, 22.67], [1.652, 1.366, 18.57], [5.453, 1.749, 15.386], [8.86, 10.421, 22.679], [5.355, 10.421, 22.682], [5.352, 9.051, 21.21], [5.504, 7.928, 17.484], [3.601, 10.459, 20.726], [5.204, 6.406, 18.774], [0.107, 2.683, 20.92], [3.598, 6.461, 22.303], [1.855, 3.801, 21.206], [0.367, 9.094, 14.657], [0.106, 10.461, 20.722], [0.101, 7.935, 20.913], [5.358, 2.363, 22.729], [1.847, 7.614, 22.733], [10.349, 7.027, 17.758], [1.883, 7.814, 15.347], [2.219, 2.376, 15.005], [3.606, 1.214, 22.309], [4.195, 9.376, 14.563], [5.316, 6.003, 13.487], [0.34, 9.519, 16.759], [1.857, 2.363, 22.736], [5.352, 7.611, 22.731], [6.55, 4.406, 16.755], [0.663, 0.488, 14.174], [7.1, 6.464, 22.298], [4.675, 6.783, 16.072], [7.097, 5.209, 20.714], [3.764, 7.499, 14.544], [8.853, 9.051, 21.206], [0.107, 1.212, 22.31], [7.513, 1.762, 17.717], [7.386, 6.966, 17.663], [6.939, 0.128, 18.59], [7.109, 2.684, 20.916], [8.848, 7.613, 22.73], [3.152, 0.887, 16.705], [1.85, 3.949, 19.009], [1.85, 9.051, 21.206], [3.6, 7.934, 20.919], [8.819, 9.566, 18.903], [5.467, 3.882, 19.101], [1.851, 5.171, 22.68], [8.856, 2.364, 22.736], [9.137, 8.404, 14.957], [0.1, 6.465, 22.303], [0.962, 6.135, 12.346], [0.119, 0.05, 18.62], [10.285, 1.868, 10.64], [10.151, 2.903, 14.673], [8.78, 8.306, 16.968], [3.605, 8.847, 17.334], [3.765, 3.637, 17.151], [7.191, 5.06, 14.07], [1.252, 2.639, 12.614], [8.754, 5.055, 15.408]]}, "structure_after_r2SCAN": {"cell_angstrom": [10.5, 10.5, 28.0], "elements": "O Si O O O Si Si Si Si O O Si O O O O Si O O O O O O Si O Si O O O O O Si O O O O Si O O Si O O Si O Si Si O O O Si Si Si Si O Si Si O Si O O O Si Si O O O O O O O O O O Hf O O O Hf Hf Hf O O O Hf O O O O Hf Hf Hf Hf O Hf Hf O O O O O Hf Hf O O O Hf Hf Hf O O O O O O O Hf O O O O O O O Hf O O Hf Hf Hf O O Hf O O O O Hf O O O O O O Hf In In O O In O O In O O", "tags": "1001110111111100000110001101011101111010101110000101000111010000011100012222111221212111111121221122212122212222111211122112121221112211221122121111111111", "positions_angstrom": [[5.689, 1.665, 11.155], [4.524, 10.298, 5.927], [1.972, 4.996, 6.473], [3.781, 0.126, 10.076], [4.117, 4.641, 11.118], [1.356, 1.852, 11.179], [3.104, 3.962, 7.043], [10.201, 4.37, 15.164], [5.828, 8.437, 10.898], [1.057, 8.598, 10.181], [0.656, 5.231, 14.193], [0.81, 9.425, 11.551], [2.395, 2.703, 10.273], [7.506, 3.362, 10.667], [4.598, 0.019, 7.565], [3.506, 0.895, 5.264], [0.924, 6.164, 6.938], [7.426, 4.479, 6.32], [9.435, 8.549, 8.637], [6.865, 9.251, 16.996], [7.389, 8.149, 11.248], [1.912, 10.171, 6.868], [0.801, 6.593, 8.507], [9.848, 1.529, 6.271], [1.011, 8.33, 12.764], [8.167, 6.725, 11.266], [3.828, 8.836, 5.703], [8.118, 1.399, 12.17], [4.62, 3.964, 6.376], [3.784, 1.043, 12.748], [4.885, 7.15, 11.157], [-0.0, 7.624, 9.434], [3.237, 8.404, 8.221], [6.558, 3.306, 13.167], [8.428, 6.022, 12.666], [3.005, 6.427, 12.832], [4.605, 0.515, 11.467], [7.57, 10.186, 7.52], [0.505, 4.088, 16.675], [2.565, 8.672, 6.747], [9.795, 9.944, 11.794], [9.697, 3.078, 6.678], [6.906, 2.465, 11.869], [5.366, 9.634, 11.888], [4.391, 5.927, 12.073], [2.15, 1.126, 6.147], [9.974, 0.565, 7.584], [9.91, 5.659, 6.554], [6.497, 2.114, 6.907], [2.84, 4.297, 10.101], [7.138, 0.727, 6.337], [9.148, 0.782, 11.118], [8.919, 4.444, 7.026], [8.658, 4.427, 8.644], [4.135, 9.626, 8.85], [7.325, 4.452, 9.532], [5.505, 8.876, 9.381], [0.888, 1.997, 14.082], [6.092, 4.233, 8.522], [1.691, 0.265, 11.443], [2.488, 2.455, 7.042], [8.942, 10.105, 8.402], [6.124, 3.7, 6.979], [1.508, 7.546, 6.264], [8.492, 1.073, 5.492], [7.246, 5.895, 10.228], [8.45, 0.265, 9.775], [9.732, 6.868, 10.684], [3.309, 4.565, 8.508], [6.03, 0.002, 5.391], [0.724, 1.404, 5.414], [1.6, 5.172, 10.641], [3.605, 2.523, 20.928], [5.355, 3.64, 21.21], [0.108, 5.05, 20.728], [5.348, 5.011, 22.678], [2.235, 6.119, 18.176], [5.794, 2.458, 17.109], [7.047, 5.042, 18.497], [7.108, 1.057, 22.319], [7.105, 10.3, 20.737], [8.92, 4.289, 18.962], [1.854, 10.26, 22.691], [2.074, 2.526, 17.102], [7.102, 7.774, 20.92], [5.327, 9.098, 19.138], [1.794, 9.043, 19.096], [5.134, 1.037, 18.51], [1.734, 7.855, 17.392], [3.509, 10.352, 18.522], [0.232, 5.07, 18.501], [3.739, 4.873, 18.653], [3.593, 5.051, 20.728], [3.856, 0.78, 14.72], [8.858, 3.638, 21.212], [8.851, 5.013, 22.679], [1.67, 1.203, 18.604], [5.448, 1.602, 15.381], [8.86, 10.261, 22.689], [5.355, 10.261, 22.692], [5.352, 8.891, 21.219], [5.513, 7.778, 17.492], [3.602, 10.299, 20.735], [5.189, 6.236, 18.746], [0.107, 2.524, 20.93], [3.598, 6.302, 22.313], [1.855, 3.641, 21.216], [0.383, 8.989, 14.666], [0.106, 10.301, 20.731], [0.101, 7.775, 20.923], [5.359, 2.204, 22.739], [1.847, 7.454, 22.743], [10.352, 6.883, 17.789], [1.888, 7.69, 15.347], [2.192, 2.295, 15.026], [3.606, 1.054, 22.319], [4.08, 9.318, 14.522], [5.329, 5.964, 13.428], [0.363, 9.376, 16.774], [1.858, 2.203, 22.746], [5.353, 7.451, 22.741], [6.561, 4.238, 16.777], [0.686, 0.396, 14.198], [7.1, 6.304, 22.308], [4.748, 6.718, 15.997], [7.098, 5.05, 20.724], [3.769, 7.422, 14.507], [8.853, 8.892, 21.215], [0.107, 1.052, 22.319], [7.514, 1.597, 17.727], [7.398, 6.813, 17.711], [6.947, -0.04, 18.596], [7.109, 2.524, 20.925], [8.848, 7.453, 22.74], [3.155, 0.777, 16.713], [1.842, 3.79, 19.019], [1.851, 8.892, 21.216], [3.6, 7.774, 20.929], [8.822, 9.402, 18.925], [5.464, 3.716, 19.115], [1.852, 5.012, 22.69], [8.856, 2.204, 22.746], [9.169, 8.268, 14.96], [0.101, 6.305, 22.313], [0.935, 6.036, 12.352], [0.122, -0.108, 18.627], [10.327, 1.803, 10.628], [10.117, 2.804, 14.659], [8.785, 8.131, 16.961], [3.605, 8.71, 17.343], [3.763, 3.482, 17.161], [7.203, 5.021, 14.025], [1.252, 2.565, 12.627], [8.748, 4.982, 15.401]]}, "run_times": ["melt and quench of 2 cells with the learned potential PET-MAD, 64 runs (154 atoms): 1,990 to 5,156 s each on 4 vCPUs (AMD EPYC, Intel Xeon).", "r²SCAN relaxation, 127 runs (154 atoms): 94 to 569 s each on 16 vCPUs (AMD EPYC, Intel Xeon).", "HSE06 single point, 4 runs (154 atoms): 332 to 412 s each on 16 vCPUs (AMD EPYC)."]}